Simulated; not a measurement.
{"formula": "CsPb2Br5", "space_group": "I4/mcm", "property": "the elastic constants, and the bulk, shear and Young's moduli", "method": {"name": "small strains, starting from the crystal as relaxed in BEEF-vdW", "program": "VASP 6.6.1", "run_in": "BEEF-vdW", "as_run": ["VASP strained the relaxed crystal, in BEEF-vdW."], "by_quantity": ["bulk modulus: BEEF-vdW, Hill's mean"], "in_general": "The cell is strained slightly along each independent direction, its atoms are relaxed, and the elastic constants are read from the stresses, in the ground state's own method and magnetic order. The moduli are Hill's means for a dense polycrystal at 0 K. They say how a perfect crystal gives at first, and nothing of when it yields or breaks. Our DFT code, VASP or ABINIT gives the forces and stresses, and our own scripts fit the constants to them. Outside our DFT code they also relax the atoms, and they correct VASP's stress for its cutoff."}, "notes": ["VASP strained the relaxed crystal, in BEEF-vdW."], "structure": {"cell": {"a": 8.733, "c": 15.936}, "sites": [["Cs", "4a", 0, 0, 0.25], ["Pb", "8h", 0.1719, 0.6719, 0], ["Br", "4c", 0, 0, 0], ["Br", "16l", 0.1536, 0.6536, 0.374]], "relaxed_in": "BEEF-vdW", "starting_structure": "a calculated one from the Materials Project"}, "values": {"bulk_modulus_in_GPa": 12, "shear_modulus_in_GPa": 7, "Young's_modulus_in_GPa": 17}, "notes_on_the_results": {"notes": ["Elastic constants in GPa (atoms relaxed under strains of about 1%, x along a and y in the plane of a and b): C₁₁ = 23.2, C₁₂ = 15.5, C₁₃ = 5.8, C₃₃ = 14.0, C₄₄ = 6.9, C₆₆ = 12.7.", "A polycrystal, by Hill's mean: bulk modulus 11.8 GPa, shear modulus 7.0 GPa, Young's modulus 17.4 GPa, Poisson's ratio 0.25."]}, "run_times": {"this_calculation": ["The learned potential PET-OMat, finite-difference Hessian to precondition DFT's relaxation, 5 runs (16 atoms): 13 to 18 s each on 4 vCPUs (Intel Xeon), summing to 85 s.", "VASP, BEEF-vdW relaxation in a fixed cell for the elastic constants, 5 runs (16 atoms, 32 k-points): from 3.6 min (2 steps) to 7.6 min (4 steps) on 32 vCPUs, summing to 27 min.", "Together these used 14 vCPU-hours."]}}